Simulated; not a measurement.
{"formula": "Ba2Rh3AgBi4", "space_group": "P-4m2", "property": "orbital make-up of the electronic states", "method": {"name": "r²SCAN+rVV10, with Löwdin's projections of the states", "program": "our DFT code", "known_error": "In our tests on 61 crystals, our DFT code and VASP agreed within 0.05 eV on a centre and 1 point on a share nine times in ten, but another choice of orbitals often changes a share by 10 to 60% of itself, and typically moves a centre by 0.1 eV, or by 0.3 for an early metal's d and 0.7 for a metal's p."}, "notes": ["Our DFT code projects the states on free atoms' orbitals, made orthogonal by Löwdin's method, and our own script averages over energy, so counts and shares are approximate.", "A shell's centre is the mean energy of the middle 80% of its filled states, over all its element's atoms, and its marks are the means around their 10% and 90% points. Its count includes its share of the bonds, so a formally empty shell has one too.", "Energies are from the Fermi level, and states are counted down to −12 eV, or −17 for Ba 5p, Bi 6s and Bi 6p. A shell may have gaps between its marks, so its centre is a mean and needn't be a level. Weight in a distant band can pull a mark far out, and the centre too.", "Densities of states are of both spins, and are converged to about 5%, except beside narrow peaks and in dips. Those at the Fermi level are averaged over about 0.1 eV, so beside a steep edge they take in its tail.", "The rest of the states lies in shells that aren't named, such as most elements' outer s, or in no orbital, as between the atoms. Most metals' empty p shells aren't projected on, so their neighbours' counts and shares take in part of that weight.", "The empty d shell of Ba is projected on for the shares, and not for the counts.", "The d shell of Ba is wide enough to take in part of the neighbours' states, so its weight at the Fermi level can be too high.", "These states are calculated without spin–orbit coupling, which would split Ba 5p and Bi 6p."], "values": {"filled_shells": {"Ba 5p": {"electrons_per_atom": 6.0, "centre_eV": -13.57, "lower_mark_eV": -13.8, "upper_mark_eV": -12.8}, "Rh 4d": {"electrons_per_atom": 8.6, "centre_eV": -1.94, "lower_mark_eV": -3.6, "upper_mark_eV": -0.7}, "Ag 4d": {"electrons_per_atom": 9.8, "centre_eV": -5.19, "lower_mark_eV": -5.5, "upper_mark_eV": -4.0}, "Bi 6s": {"electrons_per_atom": 1.8, "centre_eV": -11.16, "lower_mark_eV": -12.3, "upper_mark_eV": -7.2}, "Bi 6p": {"electrons_per_atom": 3.6, "centre_eV": -2.97, "lower_mark_eV": -5.3, "upper_mark_eV": -0.6}}, "states_at_the_fermi_level_per_eV_per_atom": 0.63, "mean_states_per_eV_per_atom_in_ranges_from_the_fermi_level": {"−1.5 to 0 eV": 0.89, "−0.3 to 0 eV": 0.72, "0 to 0.3 eV": 0.55, "0 to 1.5 eV": 0.41}, "shares_at_the_fermi_level_percent": {"Rh 4d": 41, "Bi 6p": 33, "Ba 5d": 15, "Bi 6s": 4, "Ag 4d": 1, "the rest": 6}, "states_at_the_fermi_level_per_eV_per_atom_of_its_element": {"Ba 5d": 0.47, "Rh 4d": 0.86, "Ag 4d": 0.089, "Bi 6s": 0.056, "Bi 6p": 0.52}}, "structure": {"cell": {"a": 4.879, "c": 10.718}, "sites": [["Ba", "2g", 0, 0.5, 0.2468], ["Rh", "1a", 0, 0, 0], ["Rh", "2g", 0, 0.5, 0.6167], ["Ag", "1b", 0.5, 0.5, 0], ["Bi", "1c", 0.5, 0.5, 0.5], ["Bi", "1d", 0, 0, 0.5], ["Bi", "2g", 0, 0.5, 0.8682]], "relaxed_in": "r²SCAN+rVV10", "starting_structure": "a calculated one from the Alexandria database"}, "ground_state": {"method": "r²SCAN+rVV10", "program": "our DFT code", "energy_above_hull_meV_per_atom": 60, "magnetic_order": "none"}, "notes_on_the_results": {"notes": ["Within 1.5 eV of the Fermi level the density of states, per eV and atom and averaged over about 0.1 eV, is highest (1.53) at the lower end of that range. Within 1.5 eV of the Fermi level it is lowest (0.30) at +1.20 eV."]}, "run_times": {"this_property": ["Our DFT code, r²SCAN+rVV10 single point with density of states, 2 runs (10 atoms, 196 k-points, 1,176-point k-mesh for the density of states): 47 to 48 s each on 16 vCPUs (AMD EPYC).", "Of these, the runs added for the analysis of the shells (methods run: r²SCAN+rVV10) used 13 vCPU-minutes.", "Of these, the runs added for the analysis of the Fermi level (methods run: r²SCAN+rVV10) used 13 vCPU-minutes.", "A calculation may also rest on runs that weren't added for it."]}}